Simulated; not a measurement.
{"formula": "Ca2Cu(Te2O4F2)(TeO3)2", "space_group": "P-1", "property": "altermagnetism and spin splitting", "method": {"name": "r²SCAN+U (U = 3 eV on Cu)", "program": "dft", "known_error": "Its classing of a given order agreed with a second analysis for all 137 antiferromagnets in our tests, so it is as sure as the calculated order and structure."}, "notes": ["In the calculated order, spins are opposed in all of the Cu–Cu pairs at 5.37 Å and in none at 7.25 Å. The real crystal's pattern can be another.", "The values leave out spin–orbit coupling.", "The remaining notes are on the crystal's structure and ground state.", "In our tests on ten oxides and oxychlorides of divalent Cu, the gap in r²SCAN with a U missed measured ones by 0.4 eV on average, and was from 1.0 too narrow to 0.4 too wide.", "r²SCAN+U can choose the wrong magnetic order, or give one to a crystal that really has none."], "caution": "The crystal's structure or ground state is in some doubt; see the notes after the results.", "values": {"is_altermagnet": false, "largest_spin_moment_within_a_sphere_μB": 0.7}, "structure": {"cell": {"a": 5.374, "b": 7.245, "c": 9.089, "alpha": 66.74, "beta": 77.46, "gamma": 75.79}, "sites": [["Ca", "2i", 0.1852, 0.0946, 0.5881], ["Cu", "1a", 0, 0, 0], ["Te", "2i", 0.3495, 0.5412, 0.6596], ["Te", "2i", 0.3854, 0.169, 0.1246], ["O", "2i", 0.1065, 0.0296, 0.1784], ["O", "2i", 0.1615, 0.7897, 0.5537], ["O", "2i", 0.3241, 0.3999, 0.526], ["O", "2i", 0.3365, 0.0511, 0.8742], ["O", "2i", 0.4299, 0.1495, 0.3273], ["F", "2i", -0.0155, 0.5507, 0.2073]], "relaxed_in": "r²SCAN+U (U = 3 eV on Cu)", "starting_structure": "a calculated one from the Open Quantum Materials Database"}, "ground_state": {"method": "r²SCAN+U", "program": "dft", "energy_above_hull_meV_per_atom": 44, "magnetic_order": "antiferromagnetic"}, "notes_on_the_results": {"notes": ["It isn't an altermagnet, since a translation takes one spin's atoms to the other's, which makes the two spins' bands the same at every k-point. None of the orders that were searched is one.", "The remaining notes are on the crystal's structure and ground state.", "The crystal's relaxation moved far from the starting structure."]}}